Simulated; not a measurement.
{"formula": "RbSnSbI6", "space_group": "P312", "property": "Mössbauer parameters", "of": {"nucleus": "119Sn"}, "method": {"name": "r²SCAN+rVV10", "program": "dft", "known_error": "In our tests its isomer shifts missed 27 measured ones by 0.12 mm/s on average, and its splittings were typically a quarter off, and too large for tin(II)."}, "notes": ["The parameters are for atoms at rest. Velocities are for the γ ray of 23.87 keV. The splitting has the sign of eQVzz, for the excited level's tabulated quadrupole moment Q of −132 mb (Stone, IAEA, INDC(NDS)-0833, 2021).", "The isomer shift is against CaSnO₃ or SnO₂, from the density at the nucleus by a straight line that is fitted to the measured shifts of 27 sites. How well it ranks similar crystals hasn't been tested.", "Spin–orbit coupling is left out, which can move the gradients at and beside Sn, Sb and I. In our tests it moved some heavy elements' by next to nothing, and Bi's in Bi₂Se₃ by over half.", "The remaining notes are on the crystal's structure and ground state.", "The gap of a halide in r²SCAN+rVV10 is typically 25 to 35% too narrow, by our tests.", "With spin–orbit coupling a gap in r²SCAN+rVV10 is usually too narrow, so it needn't be nearer the real one than the gap without."], "structure": {"cell": {"a": 7.959, "c": 7.62}, "sites": [["Rb", "1a", 0, 0, 0], ["Sn", "1d", "1/3", "2/3", 0.5], ["Sb", "1f", "2/3", "1/3", 0.5], ["I", "6l", 0.3796, 0.0128, 0.7389]], "relaxed_in": "r²SCAN+rVV10", "starting_structure": "a calculated one from the Alexandria database"}, "values": {"sites": {"Sn": {"isomer_shift_mm_per_s": 4.08, "quadrupole_splitting_mm_per_s": 0.01, "Vzz_1e21_V_per_m2": -0.155, "asymmetry": 0, "Vzz_axis": "along c"}}}, "ground_state": {"method": "r²SCAN+rVV10", "program": "dft", "energy_above_hull_meV_per_atom": 49, "magnetic_order": "none"}, "notes_on_the_results": {"notes": ["By Löwdin's projections, Sn's valence shell holds 1.98 s and 1.66 p electrons, of which the p orbital along the axis of Vzz holds 0.55 electrons, and the two across it 0.55 each on average. These counts move charge from anions to cations, so they compare only between sites with like neighbours, and to about 0.03 electron. In our tests an imbalance of under 0.2 electron followed the gradient poorly. In a few test crystals an s electron was worth about +3.6 mm/s of shift, and a p electron −0.4."]}, "run_times": {"this_property": ["r²SCAN+rVV10 single point with electric field gradients (9 atoms, 5×5×5 k-mesh): 40 s on 4 vCPUs (Intel Xeon).", "r²SCAN+rVV10 single point (9 atoms, 5×5×5 k-mesh): 59 s on 4 vCPUs (Intel Xeon).", "Together these used 6.6 vCPU-minutes."]}}